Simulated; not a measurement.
{"material": "amorphous SiO₂/largely crystalline HfO₂ with an oxide layer of 75% Gd and 25% Th", "family": "dipole layers between amorphous silica and largely crystalline hafnia", "design": {"dopant": "Gd", "codopant": "Th", "share": 25}, "added_cations_1e14_per_cm2": {"Gd": 5.44, "Th": 1.81}, "method": "Learned potentials made this structure. NEP89 quenched the two films, and PET-MAD relaxed them, and then, with every mass set to 25 u, melted the middle of the stack at 5000 K, held it at 3200 K for 4.5 ps, cooled it to 1400 K in 9 ps and then to 100 K, and relaxed it. r²SCAN in VASP at 420 eV (PAW, Γ point, dipole correction) then relaxed it for up to 12 steps, towards 0.12 eV/Å. Atoms tagged 0 stayed where the potentials put them, and those tagged 2 moved as one body. A threshold shift is the vacuum step of a blank, which is the same stack with a layer of HfO₂, less this stack's. The learned potential is poor for open 4f shells, so it melted Y in place of Gd, and only the DFT relaxation tells the two apart. There Gd is trivalent, with its 4f electrons held in the core, so their levels are left out of the gap. Our DFT code has no PAW file of Eu, Gd or Yb with 4f in the core, so VASP calculated these cells. The undoped ones are our DFT code's.", "check_against_measurements": "This method missed its check: for six elements, differences between mean shifts were 0.32 V off, where 0.25 was allowed and predicting no change gives 0.44. That supports a large change's direction, and not its size. The other quantities are unchecked. Measured with Gd alone, in other stacks: about −0.35 V from a cap of unknown dose, though +0.11 V without the gate's silicon overlayer (Caraveo-Frescas et al., Applied Physics Letters, 2012). No measured shift was compared for Th.", "limits": "There is no silicon channel, gate metal or fixed charge, and the layer was put at the interface by hand. The potentials have no explicit long-range electrostatics. PET-MAD's energies favour large dipoles more than r²SCAN's do, so it probably exaggerates differences between layers. The slab's free faces can set its gap. The melt's height is fixed by an assumed volume for each oxide, which the added thickness mostly repeats.", "note": "This is one small glass. Its step scatters from glass to glass by 0.6 to 1.2 V, depending on the layer, so only the mean of many is a prediction. A state's shares are of its weight inside VASP's PAW spheres, and another division would give other shares.", "zero_of_the_shifts": "The blank only adds HfO₂ to HfO₂, which should shift nothing, yet its vacuum step lies 0.26 ± 0.05 V from that of the stack with no layer, for an unknown cause. So the zero of these shifts is unsure by about that much, and those from the blank were mostly more negative than the measured ones.", "threshold_shift_of_all_cells_V": {"mean": -0.355, "standard_error": 0.073, "cells": 128, "mean_from_the_stack_with_no_layer": -0.09}, "r2SCAN": {"vacuum_step_hafnia_less_silica_eV": -1.144, "slab_gap_eV": 4.269, "highest_filled_state_shares": {"Si": 0.0, "O": 0.89, "Hf": 0.04, "Gd": 0.06, "Th": 0.0}, "lowest_empty_state_shares": {"Si": 0.0, "O": 0.14, "Hf": 0.86, "Gd": 0.0, "Th": 0.0}, "threshold_shift_V": -0.878, "largest_force_left_eV_per_angstrom": 0.142, "dopants": {"Gd": {"effective_coordination_number": 5.97, "oxygen_bond_angstrom": 2.346, "share_of_its_oxygens_on_Si": 0.4, "share_of_its_oxygens_on_Hf": 0.56}, "Th": {"effective_coordination_number": 5.85, "oxygen_bond_angstrom": 2.353, "share_of_its_oxygens_on_Si": 0.38, "share_of_its_oxygens_on_Hf": 0.62}}, "Si_O_Si_bridges": 43, "oxygens_on_one_Si": 10, "O_O_bonds": 0}, "structure_from_the_learned_potentials": {"cell_angstrom": [10.5, 10.5, 29.0], "elements": "Si O Si O Si O Si Si O O O Si O Si O O O Si O O O O Si O Si O O O O Si O O O O O O Si Si Si Si Si O O O O O Si O O O O O O O O O Si O O O Si Si O O O Si O Si O O Si Si O O Hf Hf O O Hf O Hf O O O O Hf Hf O Hf O Hf O O Hf O O O O O Hf O Hf O O O O Hf O O O O Hf O O Hf O O Hf Hf O O Hf O Hf Hf O Hf O O O Hf O O O Hf O O O O O O Hf Hf O O O Gd O O O Gd O Gd O Th Th Gd O Gd Gd O O O O O", "tags": "010100001111110111111101100110010010111010000111100000100001010011010010121221122121122112221112211121211111221211112211122212121221221222121222111111111111111111111", "positions_angstrom": [[3.743, 9.258, 7.275], [5.206, 2.814, 11.309], [0.996, 9.025, 6.433], [3.599, 1.046, 10.272], [5.669, 6.847, 7.441], [3.729, 0.395, 7.488], [1.188, 6.043, 6.114], [9.689, 3.949, 5.882], [3.81, 6.725, 17.988], [2.037, 8.363, 12.662], [9.439, 4.715, 12.009], [8.715, 1.412, 9.363], [1.525, 7.305, 10.277], [1.458, 3.467, 10.488], [6.398, 7.084, 8.866], [5.423, 8.281, 12.599], [5.846, 3.074, 13.92], [0.296, 4.651, 12.888], [0.477, 4.523, 9.788], [8.629, 0.475, 10.734], [7.664, 3.023, 12.182], [1.289, 3.63, 12.096], [3.985, 4.706, 6.235], [6.566, 0.81, 12.53], [6.737, 3.275, 15.371], [5.349, 4.508, 5.309], [6.988, 3.467, 7.143], [8.894, 2.924, 9.949], [2.26, 0.818, 12.436], [10.188, 5.199, 8.548], [9.614, 4.097, 7.51], [9.155, 0.82, 13.448], [8.946, 6.193, 8.832], [3.477, 3.138, 6.473], [3.344, 6.129, 12.025], [4.702, 2.614, 8.555], [6.229, 2.406, 12.499], [7.011, 7.917, 12.523], [4.189, 2.546, 10.074], [4.295, 1.884, 7.171], [8.355, 3.937, 11.095], [2.595, 9.152, 6.125], [4.532, 5.652, 7.485], [8.241, 4.316, 5.177], [0.747, 9.041, 8.044], [3.013, 3.669, 10.135], [2.01, 6.993, 11.839], [7.627, 7.412, 11.068], [7.164, 6.803, 13.697], [8.18, 1.117, 6.139], [0.695, 7.567, 5.766], [9.844, 1.242, 8.148], [0.072, 10.287, 5.945], [0.232, 5.026, 5.296], [1.536, 9.86, 10.327], [2.716, 5.594, 5.71], [6.854, 4.629, 5.991], [5.634, 1.477, 6.358], [7.288, 1.22, 8.549], [4.049, 10.308, 15.492], [9.772, 1.103, 6.497], [8.14, 0.253, 12.312], [5.046, 8.304, 6.938], [3.22, 8.6, 8.668], [7.323, 4.957, 10.383], [7.588, 6.45, 9.776], [6.85, 6.189, 6.501], [1.723, 8.628, 9.313], [0.929, 5.877, 7.725], [10.278, 2.436, 5.698], [2.105, 0.747, 10.843], [7.044, 1.832, 7.053], [3.722, 0.044, 17.946], [2.825, 3.329, 21.81], [2.731, 0.022, 19.712], [1.576, 6.82, 23.397], [5.679, 5.075, 23.821], [9.723, 8.37, 15.858], [10.459, 1.627, 18.334], [0.43, 5.071, 23.823], [1.577, 3.323, 23.397], [4.016, 1.622, 20.092], [8.074, 3.322, 21.811], [6.873, 1.3, 19.219], [0.654, 5.594, 16.578], [9.488, 8.571, 22.293], [6.826, 3.323, 23.397], [1.452, 1.718, 19.82], [2.621, 3.386, 19.656], [0.432, 8.571, 23.817], [4.239, 8.575, 22.292], [5.353, 10.324, 22.007], [1.148, 3.329, 17.877], [5.115, 5.174, 17.77], [9.337, 8.577, 20.114], [0.431, 1.573, 23.82], [8.073, 6.826, 21.81], [9.25, 1.519, 20.127], [0.968, 7.172, 18.921], [2.183, 0.125, 16.362], [2.872, 5.076, 23.769], [7.923, 7.008, 19.653], [0.102, 6.819, 22.007], [4.006, 5.086, 20.136], [9.02, 10.218, 17.98], [3.491, 8.625, 20.129], [7.962, 10.17, 19.713], [6.747, 8.654, 19.612], [0.104, 3.323, 22.006], [2.823, 10.322, 21.809], [9.14, 6.85, 17.99], [9.489, 5.071, 22.294], [1.118, 10.275, 18.416], [6.2, 3.7, 18.877], [1.752, 4.0, 15.914], [3.096, 5.026, 14.995], [8.123, 1.576, 23.768], [1.575, 10.321, 23.394], [10.495, 8.539, 17.813], [1.78, 8.592, 16.734], [0.034, 1.019, 16.317], [9.489, 1.574, 22.293], [5.681, 1.573, 23.822], [6.825, 6.824, 23.396], [7.906, 3.182, 19.689], [2.873, 8.573, 23.767], [2.764, 6.748, 19.688], [2.873, 1.575, 23.762], [6.709, 6.212, 18.316], [8.12, 5.074, 23.765], [4.239, 5.074, 22.293], [8.957, 5.099, 20.099], [8.124, 8.574, 23.769], [8.073, 10.325, 21.811], [10.483, 5.175, 18.428], [5.352, 3.324, 22.008], [2.824, 6.824, 21.81], [5.682, 8.576, 23.82], [3.676, 3.527, 17.957], [0.1, 10.322, 22.007], [5.531, 6.335, 16.012], [4.241, 1.573, 22.291], [6.827, 10.324, 23.398], [5.352, 6.825, 22.006], [1.102, 1.903, 10.254], [6.848, 8.86, 16.2], [0.734, 1.486, 13.932], [7.988, 9.207, 12.797], [0.848, 6.193, 12.838], [9.199, 3.344, 18.205], [7.746, 6.73, 15.993], [1.414, 4.981, 19.856], [3.683, 9.643, 13.436], [0.34, 3.913, 14.336], [5.268, 1.82, 17.757], [4.72, 6.039, 13.858], [4.701, 8.414, 16.625], [7.743, 4.504, 15.38], [1.236, 7.786, 14.805], [8.433, 10.337, 15.76], [5.468, 3.661, 16.332], [1.527, 10.003, 14.569], [7.122, 1.774, 15.952], [2.256, 2.065, 15.493], [3.616, 7.785, 14.726]]}, "structure_after_r2SCAN": {"cell_angstrom": [10.5, 10.5, 29.0], "elements": "Si O Si O Si O Si Si O O O Si O Si O O O Si O O O O Si O Si O O O O Si O O O O O O Si Si Si Si Si O O O O O Si O O O O O O O O O Si O O O Si Si O O O Si O Si O O Si Si O O Hf Hf O O Hf O Hf O O O O Hf Hf O Hf O Hf O O Hf O O O O O Hf O Hf O O O O Hf O O O O Hf O O Hf O O Hf Hf O O Hf O Hf Hf O Hf O O O Hf O O O Hf O O O O O O Hf Hf O O O Gd O O O Gd O Gd O Th Th Gd O Gd Gd O O O O O", "tags": "010100001111110111111101100110010010111010000111100000100001010011010010121221122121122112221112211121211111221211112211122212121221221222121222111111111111111111111", "positions_angstrom": [[3.743, 9.258, 7.275], [5.155, 2.914, 11.22], [0.996, 9.025, 6.433], [3.533, 1.102, 10.242], [5.669, 6.847, 7.441], [3.729, 0.395, 7.488], [1.188, 6.043, 6.114], [9.689, 3.949, 5.882], [3.491, 6.979, 17.777], [2.017, 8.422, 12.632], [9.385, 4.748, 11.988], [8.707, 1.458, 9.346], [1.454, 7.357, 10.248], [1.414, 3.523, 10.504], [6.398, 7.084, 8.866], [5.329, 8.378, 12.438], [5.712, 3.277, 13.75], [0.235, 4.752, 12.87], [0.436, 4.577, 9.818], [8.593, 0.54, 10.713], [7.618, 3.034, 12.116], [1.246, 3.702, 12.111], [3.985, 4.706, 6.235], [6.441, 0.906, 12.475], [6.516, 3.508, 15.228], [5.349, 4.508, 5.309], [6.988, 3.467, 7.143], [8.849, 2.989, 9.896], [2.186, 0.95, 12.389], [10.188, 5.199, 8.548], [9.614, 4.097, 7.51], [9.01, 0.967, 13.395], [8.946, 6.193, 8.832], [3.477, 3.138, 6.473], [3.252, 6.165, 11.956], [4.702, 2.614, 8.555], [6.147, 2.512, 12.41], [6.919, 8.028, 12.399], [4.125, 2.596, 10.037], [4.295, 1.884, 7.171], [8.314, 3.986, 11.061], [2.595, 9.152, 6.125], [4.532, 5.652, 7.485], [8.241, 4.316, 5.177], [0.747, 9.041, 8.044], [2.948, 3.709, 10.076], [1.936, 7.063, 11.805], [7.648, 7.531, 10.999], [7.048, 6.892, 13.544], [8.18, 1.117, 6.139], [0.695, 7.567, 5.766], [9.844, 1.242, 8.148], [0.072, 10.287, 5.945], [0.232, 5.026, 5.296], [1.516, 9.916, 10.293], [2.716, 5.594, 5.71], [6.854, 4.629, 5.991], [5.634, 1.477, 6.358], [7.288, 1.22, 8.549], [3.926, 10.621, 15.463], [9.772, 1.103, 6.497], [8.031, 0.361, 12.255], [5.046, 8.304, 6.938], [3.22, 8.6, 8.668], [7.274, 5.03, 10.405], [7.602, 6.496, 9.767], [6.85, 6.189, 6.501], [1.717, 8.663, 9.31], [0.929, 5.877, 7.725], [10.278, 2.436, 5.698], [2.036, 0.818, 10.808], [7.044, 1.832, 7.053], [3.417, 0.275, 17.83], [2.359, 3.644, 21.547], [2.344, 0.318, 19.51], [1.11, 7.136, 23.133], [5.213, 5.39, 23.557], [9.547, 8.594, 15.717], [10.102, 1.891, 18.127], [-0.036, 5.387, 23.56], [1.111, 3.638, 23.133], [3.583, 1.965, 19.843], [7.608, 3.637, 21.548], [6.483, 1.561, 18.881], [0.439, 5.858, 16.435], [9.022, 8.886, 22.029], [6.36, 3.638, 23.134], [1.046, 2.008, 19.607], [2.227, 3.676, 19.41], [-0.034, 8.887, 23.554], [3.773, 8.89, 22.029], [4.888, 10.64, 21.744], [0.739, 3.604, 17.738], [4.778, 5.434, 17.551], [8.926, 8.907, 19.892], [-0.034, 1.888, 23.556], [7.607, 7.141, 21.547], [8.819, 1.838, 19.881], [0.578, 7.433, 18.769], [1.951, 0.305, 16.24], [2.407, 5.392, 23.506], [7.565, 7.311, 19.424], [-0.364, 7.135, 21.744], [3.59, 5.352, 19.9], [8.733, 10.546, 17.758], [3.116, 8.912, 19.909], [7.59, 10.486, 19.434], [6.399, 8.978, 19.12], [-0.362, 3.638, 21.743], [2.357, 10.638, 21.546], [8.797, 7.111, 17.801], [9.023, 5.386, 22.03], [0.76, 10.542, 18.266], [5.74, 3.892, 18.612], [1.666, 4.235, 15.942], [2.774, 5.476, 14.917], [7.658, 1.892, 23.505], [1.109, 10.637, 23.131], [10.193, 8.818, 17.646], [1.545, 8.825, 16.709], [-0.13, 1.247, 16.127], [9.023, 1.889, 22.03], [5.215, 1.888, 23.559], [6.359, 7.139, 23.132], [7.494, 3.476, 19.408], [2.408, 8.888, 23.504], [2.399, 7.035, 19.44], [2.407, 1.89, 23.499], [6.312, 6.384, 18.31], [7.654, 5.39, 23.502], [3.773, 5.39, 22.03], [8.582, 5.381, 19.869], [7.658, 8.889, 23.506], [7.607, 10.64, 21.548], [10.126, 5.446, 18.237], [4.887, 3.639, 21.745], [2.358, 7.139, 21.547], [5.216, 8.891, 23.556], [3.204, 3.92, 17.597], [-0.366, 10.637, 21.744], [5.398, 6.585, 15.919], [3.775, 1.888, 22.028], [6.361, 10.639, 23.134], [4.886, 7.14, 21.742], [1.017, 1.97, 10.242], [6.691, 9.059, 15.937], [0.612, 1.701, 13.85], [7.865, 9.326, 12.746], [0.75, 6.287, 12.749], [8.808, 3.621, 17.965], [7.641, 6.946, 15.76], [1.043, 5.265, 19.643], [3.616, 9.836, 13.389], [0.245, 4.056, 14.325], [4.861, 2.066, 17.428], [4.586, 6.246, 13.801], [4.619, 8.704, 16.648], [7.572, 4.681, 15.253], [1.237, 7.771, 14.831], [8.228, 10.561, 15.508], [5.162, 3.959, 16.054], [1.446, 10.154, 14.471], [6.808, 2.005, 15.834], [2.141, 2.298, 15.49], [3.58, 8.059, 14.722]]}, "run_times": ["melt and quench of 2 cells with the learned potential PET-MAD, 64 runs (165 atoms): 2,091 to 6,829 s each on 4 vCPUs (AMD EPYC, Intel Xeon).", "r²SCAN relaxation in VASP, 128 runs (165 atoms): 1,042 to 4,880 s each on 16 vCPUs (AMD EPYC, Intel Xeon).", "HSE06 single point in VASP, 4 runs (165 atoms): 1,781 to 2,546 s each on 16 vCPUs (AMD EPYC)."]}